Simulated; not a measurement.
{"formula": "CdZn4Te4S", "space_group": "Imm2", "property": "point defect", "of": {"defect": "Cd vacancy"}, "method": {"name": "HSE06 supercell at one k-point, with the atoms held where r²SCAN+rVV10 left them after a search in PBEsol, and corrected for its size", "program": "VASP 6.6.1, with our DFT code for the band gap and the permittivities, and pydefect 0.10.1 for the correction", "known_error": "This sort of defect wasn't checked systematically, but donors' levels deeper than 0.1 eV were 0.3 eV from measured ones on average, and anion vacancies' 0.5 eV; it binds localised holes less deeply than our study in r²SCAN, by up to 2 eV in the widest gaps."}, "notes": ["Charges from +2 to −2 were calculated, in a supercell of 50 atoms whose images lie 10.5 Å apart. There, at one mean-value k-point, away from Γ, VASP relaxed 24 defect structures with PBEsol, and then, with r²SCAN+rVV10, the best at each charge that the defect held. A relaxation stops, often at its first step in the second functional, once it is predicted to gain under 4 meV more in the first or 8 meV in the second, and that gain is counted. One that runs out of steps may have up to 50 meV left. The size correction (after Kumagai and Oba) uses a static permittivity of 10.2 to 10.3 by axis.", "At a charge of 0 or above, the vacancy's holes can bond the anions around it in many ways. So further starting structures brought those anions together, or moved one towards the empty site. The most promising new structures, if any, were also relaxed in r²SCAN+rVV10, and count where it finds them clearly lower. A still lower one isn't ruled out.", "The remaining notes are on the crystal's structure and ground state.", "The gap in r²SCAN+rVV10 is typically 20 to 30% too narrow, by our tests.", "With spin–orbit coupling a gap in r²SCAN+rVV10 is usually too narrow, so it needn't be nearer the real one than the gap without."], "caution": "Some of these results are doubtful; see the notes after them.", "structure": {"cell": {"a": 4.276, "b": 21.19, "c": 6.039}, "sites": [["Cd", "2a", 0, 0, 0], ["Zn", "4d", 0, 0.2031, 0.0543], ["Zn", "4d", 0, 0.4078, 0.0528], ["Te", "4d", 0, 0.1009, 0.3018], ["Te", "4d", 0, 0.3045, 0.3023], ["S", "2b", 0, 0.5, 0.2638]], "relaxed_in": "r²SCAN+rVV10", "starting_structure": "a calculated one, made by putting other elements into a structure from the Materials Project or the Crystallography Open Database and relaxing it with the learned potential PET-OMat"}, "values": {"host_band_gap_eV": 2.01, "stable_charges": null, "transition_levels": [{"charges": "+2/-1", "above_valence_band_eV": null, "below_conduction_band_eV": null}, {"charges": "-1/-2", "above_valence_band_eV": 0.57, "below_conduction_band_eV": 1.44}]}, "ground_state": {"method": "r²SCAN+rVV10", "program": "our DFT code", "energy_above_hull_meV_per_atom": 28, "magnetic_order": "none"}, "notes_on_the_results": {"notes": ["VASP then ran HSE06 on four of the defect's structures and on the perfect cell, with the atoms held. Those are the states that were stable in r²SCAN or might become so, and the hybrid hasn't tested any other charge. The valence-band top is the perfect cell's highest level, moved by r²SCAN's step from its k-point to the true top, and the gap of 2.0 eV is HSE06's by our DFT code. These values leave out spin–orbit coupling, which narrows the ground state's gap by 0.20 eV.", "As the Fermi level rises through the gap, the defect's charge seems to go from +2 to −1, then −2. (+2/−1) isn't settled: at a charge of 0, a further hole may well be held like the one before it, but this method can't show by how much. The charge of +2 may not be stable at all, since the state at a charge of 0 may lie lower. (−1/−2) lies 0.57 eV above the valence-band top and 1.44 eV below the conduction-band bottom.", "Counting from the valence-band top, the study from r²SCAN+rVV10's energies, in the same gap, has (0/−1) not settled; (−1/−2) at 0.71 eV. That study's energy at a charge of −1 isn't plain r²SCAN's, whose self-interaction tends to spread a carrier. The trapped hole's energy is taken from its orbital, as calculated in the same structure without that carrier.", "At a charge of −2, its 2 nearest S (at first 2.57 Å away) move about 0.1 Å inwards, and its 2 nearest Te (at first 2.81 Å away) move about 0.3 Å inwards. At a charge of −1, with one unpaired electron and 63% of the atoms' spin on two Te, its 2 nearest S (at first 2.57 Å away) move about 0.1 Å inwards, and its 2 nearest Te (at first 2.81 Å away) move by 0.1 to 0.4 Å inwards. At a charge of +2, one Te atom nearby moves 3.2 Å, into the empty site, and then has 2 S at 2.65 to 2.71 Å and 1 Te at 2.88 Å.", "With self-interaction taken out, the study in r²SCAN traps a hole 0.71 eV from the valence-band top, at a charge of −1. Methods can differ by half an eV or more on such a carrier, even on one structure.", "These further numbers aren't settled. By HSE06's own states, at +2, −1 and −2, (+2/−1) lies 0.07 eV above the valence-band top.", "At a charge of +2 it has in effect become Te on Cd's site beside a vacancy of Te. No barrier to that change was calculated, so a plain vacancy may persist, with other levels. Only the nearest neighbours are listed, so longer bonds may be left out."]}, "run_times": {"this_property": ["Our DFT code, r²SCAN single point (10 atoms, 36 k-points): 5 s on 4 vCPUs (AMD EPYC 9R45).", "Our DFT code, r²SCAN single point (10 atoms, 200 k-points): 8 s on 16 vCPUs (Intel Xeon).", "Our DFT code, r²SCAN single point with band energies, 3 runs (10 atoms): from 15 s (36 k-points, bands at 4 k-points) to 32 s (36 k-points, bands at 60 k-points) on 4 vCPUs (Intel Xeon), summing to 68 s.", "Our DFT code, HSE06 single point with band energies (10 atoms, 48 k-points, bands at 1 k-point): 57 s on 16 vCPUs (AMD EPYC).", "Our DFT code, r²SCAN DFPT Γ-point phonons, permittivity and Born charges with their ground state (10 atoms, 64 k-points, 432-point k-mesh for the density and further k-points of its own for the field's response): 7 s on one H100 GPU.", "pydefect, finite-size charge corrections, 32 runs: 2 to 3 s each on 4 vCPUs, summing to 78 s.", "Its runs, timed or not, include those on the perfect crystal, and the semilocal search for the defect's structures."]}}